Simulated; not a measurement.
{"material": "Hf₂Au on SiGe(110)", "family": "metallic compounds on silicon and germanium", "design": {"semiconductor": "SiGe", "face": "(110)", "contact": "Hf2Au"}, "name": "Hf₂Au on SiGe(110)", "semiconductor": "SiGe", "semiconductor_face": "(110)", "contact": "Hf2Au", "contact_structure": "relaxed from COD 1510176", "contact_space_group": "I4/mmm", "spin": "none, so any magnetic order is left out", "terminating_element": null, "segregated_element": null, "method": "Periodic cells of alternating semiconductor and contact, each with two interfaces and its own orientation of the contact, which takes the strain. The learned potential PET-MAD chose each cell's endings and arrangement. Our DFT code then relaxed all but the semiconductor's middle in r²SCAN (PAW, 480 eV). A barrier joins r²SCAN's Fermi level to the bulk's HSE06 band edges through the electrostatic potential in that middle, with spin–orbit coupling in the valence edge. It and the interface energy are means of the cell's two interfaces. The interface energy is against the bulk semiconductor and the strained contact, whose strain energy is the learned potential's, at the chemical potentials given, and against the pure element for any added atoms. A relaxation has settled once its forces are under 0.12 eV/Å and the next step promises under 0.03 eV, or once they are under 0.35 eV/Å and two steps have gained under 0.03 eV.", "check_against_measurements": {"summary": "This method failed its comparison with measurements on such contacts. Against published barriers of 12 compound contacts on Si and Ge, half of them sputtered nitrides and most with one reading, it was 0.30 eV off (root mean square). The difference between two contacts was 0.36 eV off, which is worse than the 0.26 eV of predicting none, and had the right sign in only 7 of 18 pairs that differ by 0.2 eV or more. Three of the nitrides, including the worst miss, had an amorphous layer at the interface, which the calculation lacks, but it fails without them too. SiGe and interface energies are unchecked. So these values are this method's, and aren't known to be a real contact's.", "properties": {}}, "notes": ["every interface is clean and at 0 K; the search lets the outer 3 to 4 Å of each crystal mix, which for a reactive metal can take up most or all of the contact, as that may be only 11 Å thick", "the search is short and can miss the lowest arrangement, and the barriers have no image lowering or band bending", "the k-mesh is shifted to leave out the zone's centre, so states at a band's very edge aren't sampled; a negative barrier means that the Fermi level lies in the band, and its size is rough", "VASP supplied the band edges' small steps from the k-mesh to the true extrema, and the spin–orbit shift", "SiGe is an ordered crystal, which stands for the alloy with equal parts"], "caution": "Some of these results are doubtful; see the notes after them.", "electron_barrier_eV": 0.42, "hole_barrier_eV": 0.61, "hse06_band_gap_eV": 1.03, "interface_energy_J_per_m2": 0.38, "values_are": "means over the cells", "cells_without_a_result": 0, "barrier_standard_error_eV": 0.08, "barrier_standard_error_is": "from the 0.14 eV by which such a contact's cells usually scatter", "chemical_potentials_against_the_elements_eV": {"Si": 0.01, "Ge": 0.01, "Hf": -0.34, "Au": -0.7}, "cells": [{"contact_face": "(001)", "contact_strains_percent": [5.2, -0.8], "area_angstrom2": 65.2, "formula": "Au12Ge37Hf31Si38", "electron_barrier_eV": 0.44, "hole_barrier_eV": 0.59, "interface_energy_J_per_m2": 0.31, "rough_electron_barriers_at_the_semiconductors_upper_and_lower_faces_from_the_field_in_its_middle_eV": [0.56, 0.32], "k_mesh": [4, 4, 1], "largest_force_eV_per_angstrom": 0.065, "relaxation_settled": true, "thickest_mixed_layer_angstrom": 2.0, "contact_atoms": 43, "contact_atoms_over_3.6_angstrom_from_the_semiconductors": 22, "structure_from_the_learned_potential": {"lattice_angstrom": [[3.921, 5.545, 0.0], [-7.841, 5.545, 0.0], [-2.755, 2.369, 37.399]], "species": ["Au", "Au", "Au", "Au", "Au", "Au", "Hf", "Hf", "Hf", "Hf", "Hf", "Hf", "Si", "Si", "Ge", "Ge", "Hf", "Si", "Ge", "Hf", "Ge", "Si", "Ge", "Si", "Si", "Ge", "Si", "Si", "Ge", "Ge", "Si", "Ge", "Si", "Si", "Si", "Ge", "Ge", "Ge", "Si", "Si", "Si", "Ge", "Ge", "Ge", "Si", "Si", "Si", "Ge", "Ge", "Ge", "Si", "Si", "Si", "Ge", "Ge", "Ge", "Si", "Si", "Si", "Ge", "Ge", "Ge", "Si", "Si", "Si", "Ge", "Ge", "Ge", "Si", "Si", "Si", "Ge", "Ge", "Ge", "Si", "Ge", "Si", "Si", "Ge", "Ge", "Ge", "Si", "Ge", "Ge", "Si", "Si", "Hf", "Si", "Hf", "Hf", "Hf", "Hf", "Ge", "Si", "Hf", "Hf", "Hf", "Hf", "Hf", "Hf", "Au", "Au", "Au", "Au", "Au", "Au", "Hf", "Hf", "Hf", "Hf", "Hf", "Hf", "Hf", "Hf", "Hf", "Hf", "Hf", "Hf"], "cartesian_positions_angstrom": [[-1.024, 8.884, -16.119], [-3.434, 10.744, -16.136], [-0.302, 4.0, -15.992], [-5.707, 7.697, -15.822], [1.557, 7.044, -15.881], [-2.906, 6.225, -15.404], [-3.612, 8.681, -14.213], [-0.081, 1.518, -14.113], [-5.216, 5.238, -13.959], [-2.092, 3.958, -13.853], [-0.606, 7.402, -13.83], [1.469, 4.57, -13.805], [-5.628, 7.671, -12.772], [-2.199, 1.602, -12.464], [-3.989, 10.599, -12.234], [-0.554, 5.334, -12.153], [-3.162, 6.469, -12.074], [-2.151, 8.867, -12.057], [-3.85, 3.897, -11.756], [-0.036, 2.868, -11.408], [-5.794, 7.057, -9.962], [-7.762, 5.598, -9.9], [1.975, 6.906, -9.876], [-0.013, 5.514, -9.791], [-3.968, 5.437, -9.748], [-1.956, 6.973, -9.709], [-5.822, 8.312, -7.909], [-1.975, 2.748, -7.897], [-3.903, 9.757, -7.887], [0.016, 4.099, -7.847], [-2.004, 8.324, -7.784], [-3.942, 4.115, -7.775], [-3.924, 5.551, -5.863], [-7.834, 5.567, -5.897], [0.006, 5.529, -5.894], [-1.959, 6.911, -5.859], [-5.865, 6.954, -5.905], [1.957, 6.932, -5.899], [-1.96, 8.317, -3.921], [-5.881, 8.317, -3.921], [-1.96, 2.772, -3.921], [-3.921, 4.158, -3.921], [-3.921, 9.703, -3.921], [0.0, 4.158, -3.921], [-3.921, 5.545, -1.96], [0.0, 0.0, -1.96], [0.0, 5.545, -1.96], [-1.96, 6.931, -1.96], [-5.881, 6.931, -1.96], [1.96, 6.931, -1.96], [-1.96, 8.317, 0.0], [-5.881, 8.317, 0.0], [-1.96, 2.772, 0.0], [-3.921, 4.158, 0.0], [-3.921, 9.703, 0.0], [0.0, 4.158, 0.0], [-3.921, 5.545, 1.96], [-7.841, 5.545, 1.96], [0.0, 5.545, 1.96], [-1.96, 6.931, 1.96], [-5.881, 6.931, 1.96], [1.96, 6.931, 1.96], [-1.96, 8.317, 3.921], [1.96, 2.772, 3.921], [-1.96, 2.772, 3.921], [-3.921, 4.158, 3.921], [-3.921, 9.703, 3.921], [0.0, 4.158, 3.921], [-3.918, 5.545, 5.874], [-7.839, 5.512, 5.944], [-0.022, 5.544, 5.894], [-1.972, 6.942, 5.888], [-5.89, 6.931, 5.866], [1.969, 6.892, 5.86], [1.949, 2.856, 7.777], [-3.908, 4.065, 7.781], [-2.005, 8.303, 7.874], [-1.91, 2.694, 7.842], [-0.03, 4.227, 7.908], [-3.911, 9.768, 8.014], [-5.977, 6.868, 9.57], [-3.866, 5.441, 9.732], [-1.864, 1.387, 9.846], [-2.089, 7.04, 9.922], [-0.152, 5.448, 10.042], [-3.861, 10.825, 10.345], [-3.877, 2.897, 11.022], [-5.538, 8.56, 11.25], [-0.355, 2.784, 11.889], [-5.187, 5.911, 12.014], [-3.063, 8.756, 12.169], [1.585, 5.411, 12.132], [-2.552, 4.514, 12.648], [-0.807, 6.95, 12.991], [-5.705, 8.396, 13.961], [-7.618, 5.787, 13.899], [-2.35, 2.098, 14.165], [-4.916, 3.861, 14.171], [-3.091, 6.552, 14.381], [-0.44, 4.678, 14.366], [-0.698, 7.176, 16.031], [1.997, 5.269, 15.739], [-3.391, 9.065, 15.681], [-2.851, 4.187, 16.238], [-0.123, 2.281, 16.098], [-5.495, 6.053, 16.001], [-2.407, 1.858, 17.829], [-7.682, 5.548, 17.854], [-5.163, 3.77, 17.855], [-0.413, 4.764, 17.684], [-5.603, 8.465, 17.641], [-3.074, 6.635, 17.771], [-0.767, 6.993, 19.837], [1.769, 5.07, 19.767], [-3.496, 8.778, 19.883], [-2.759, 4.262, 19.601], [-0.028, 2.484, 19.638], [-5.378, 6.174, 19.75]]}, "structure_relaxed_in_r2scan": {"lattice_angstrom": [[3.921, 5.545, 0.0], [-7.841, 5.545, 0.0], [-2.784, 2.382, 37.391]], "species": ["Au", "Au", "Au", "Au", "Au", "Au", "Hf", "Hf", "Hf", "Hf", "Hf", "Hf", "Si", "Si", "Ge", "Ge", "Hf", "Si", "Ge", "Hf", "Ge", "Si", "Ge", "Si", "Si", "Ge", "Si", "Si", "Ge", "Ge", "Si", "Ge", "Si", "Si", "Si", "Ge", "Ge", "Ge", "Si", "Si", "Si", "Ge", "Ge", "Ge", "Si", "Si", "Si", "Ge", "Ge", "Ge", "Si", "Si", "Si", "Ge", "Ge", "Ge", "Si", "Si", "Si", "Ge", "Ge", "Ge", "Si", "Si", "Si", "Ge", "Ge", "Ge", "Si", "Si", "Si", "Ge", "Ge", "Ge", "Si", "Ge", "Si", "Si", "Ge", "Ge", "Ge", "Si", "Ge", "Ge", "Si", "Si", "Hf", "Si", "Hf", "Hf", "Hf", "Hf", "Ge", "Si", "Hf", "Hf", "Hf", "Hf", "Hf", "Hf", "Au", "Au", "Au", "Au", "Au", "Au", "Hf", "Hf", "Hf", "Hf", "Hf", "Hf", "Hf", "Hf", "Hf", "Hf", "Hf", "Hf"], "cartesian_positions_angstrom": [[-1.028, 8.794, -16.133], [-3.381, 10.685, -16.142], [-0.303, 3.916, -15.994], [-5.662, 7.639, -15.772], [1.562, 7.054, -15.91], [-2.893, 6.235, -15.336], [-3.58, 8.69, -14.172], [-0.117, 1.436, -14.138], [-5.182, 5.208, -13.974], [-2.102, 3.934, -13.854], [-0.57, 7.336, -13.855], [1.478, 4.544, -13.853], [-5.646, 7.655, -12.823], [-2.211, 1.553, -12.454], [-4.057, 10.609, -12.208], [-0.498, 5.29, -12.145], [-3.165, 6.449, -12.05], [-2.124, 8.828, -12.036], [-3.845, 3.897, -11.74], [-0.02, 2.782, -11.38], [-5.772, 7.043, -9.984], [-7.776, 5.6, -9.891], [1.925, 6.886, -9.859], [-0.069, 5.528, -9.745], [-3.948, 5.461, -9.703], [-1.978, 7.01, -9.702], [-5.838, 8.315, -7.911], [-1.973, 2.748, -7.886], [-3.922, 9.766, -7.879], [0.002, 4.107, -7.819], [-2.008, 8.346, -7.776], [-3.93, 4.121, -7.765], [-3.924, 5.555, -5.856], [-7.839, 5.57, -5.894], [-0.001, 5.534, -5.881], [-1.965, 6.923, -5.857], [-5.869, 6.958, -5.907], [1.954, 6.934, -5.896], [-1.96, 8.317, -3.921], [-5.881, 8.317, -3.921], [-1.96, 2.772, -3.921], [-3.921, 4.158, -3.921], [-3.921, 9.703, -3.921], [0.0, 4.158, -3.921], [-3.921, 5.545, -1.96], [0.0, 0.0, -1.96], [0.0, 5.545, -1.96], [-1.96, 6.931, -1.96], [-5.881, 6.931, -1.96], [1.96, 6.931, -1.96], [-1.96, 8.317, 0.0], [-5.881, 8.317, 0.0], [-1.96, 2.772, 0.0], [-3.921, 4.158, 0.0], [-3.921, 9.703, 0.0], [0.0, 4.158, 0.0], [-3.921, 5.545, 1.96], [-7.841, 5.545, 1.96], [0.0, 5.545, 1.96], [-1.96, 6.931, 1.96], [-5.881, 6.931, 1.96], [1.96, 6.931, 1.96], [-1.96, 8.317, 3.921], [1.96, 2.772, 3.921], [-1.96, 2.772, 3.921], [-3.921, 4.158, 3.921], [-3.921, 9.703, 3.921], [0.0, 4.158, 3.921], [-3.915, 5.553, 5.866], [-7.826, 5.526, 5.935], [-0.014, 5.548, 5.884], [-1.962, 6.94, 5.87], [-5.883, 6.95, 5.875], [1.974, 6.897, 5.854], [1.938, 2.873, 7.782], [-3.914, 4.08, 7.774], [-2.002, 8.3, 7.84], [-1.914, 2.709, 7.824], [-0.038, 4.246, 7.902], [-3.904, 9.782, 8.009], [-6.033, 6.899, 9.575], [-3.9, 5.464, 9.716], [-1.841, 1.409, 9.858], [-2.106, 7.035, 9.874], [-0.161, 5.445, 10.042], [-3.842, 10.761, 10.338], [-3.944, 2.931, 10.947], [-5.486, 8.559, 11.258], [-0.302, 2.814, 11.838], [-5.23, 5.885, 11.962], [-3.016, 8.761, 12.151], [1.608, 5.418, 12.092], [-2.561, 4.477, 12.628], [-0.782, 6.947, 12.969], [-5.712, 8.372, 13.978], [-7.614, 5.776, 13.897], [-2.324, 2.117, 14.168], [-4.884, 3.876, 14.142], [-3.074, 6.539, 14.378], [-0.411, 4.68, 14.365], [-0.674, 7.196, 15.978], [2.016, 5.274, 15.677], [-3.367, 9.05, 15.624], [-2.863, 4.165, 16.233], [-0.152, 2.248, 16.11], [-5.488, 6.002, 15.993], [-2.437, 1.815, 17.821], [-7.704, 5.506, 17.822], [-5.169, 3.719, 17.842], [-0.437, 4.743, 17.667], [-5.615, 8.434, 17.589], [-3.068, 6.603, 17.755], [-0.788, 6.968, 19.899], [1.751, 5.024, 19.794], [-3.52, 8.736, 19.9], [-2.766, 4.221, 19.636], [-0.021, 2.449, 19.661], [-5.396, 6.157, 19.77]]}}, {"contact_face": "(001)", "contact_strains_percent": [-0.8, -6.5], "area_angstrom2": 87.0, "formula": "Au27Ge52Hf57Si53", "electron_barrier_eV": 0.36, "hole_barrier_eV": 0.67, "interface_energy_J_per_m2": 0.38, "k_mesh": [4, 4, 1], "largest_force_eV_per_angstrom": 0.108, "relaxation_settled": true, "thickest_mixed_layer_angstrom": 1.7, "contact_atoms": 84, "contact_atoms_over_3.6_angstrom_from_the_semiconductors": 61, "structure_from_the_learned_potential": {"lattice_angstrom": [[7.841, 5.545, 0.0], [-7.841, 5.545, 0.0], [-0.69, 4.53, 44.006]], "species": ["Au", "Au", "Au", "Au", "Au", "Au", "Au", "Au", "Au", "Hf", "Hf", "Hf", "Hf", "Hf", "Hf", "Hf", "Hf", "Hf", "Si", "Ge", "Si", "Si", "Si", "Ge", "Ge", "Ge", "Hf", "Hf", "Si", "Ge", "Ge", "Ge", "Ge", "Si", "Si", "Si", "Si", "Si", "Ge", "Si", "Si", "Ge", "Ge", "Ge", "Si", "Si", "Si", "Si", "Ge", "Ge", "Ge", "Ge", "Si", "Si", "Si", "Si", "Ge", "Ge", "Ge", "Ge", "Si", "Si", "Si", "Si", "Ge", "Ge", "Ge", "Ge", "Si", "Si", "Si", "Si", "Ge", "Ge", "Ge", "Ge", "Si", "Si", "Si", "Si", "Ge", "Ge", "Ge", "Ge", "Si", "Si", "Si", "Si", "Ge", "Ge", "Ge", "Ge", "Si", "Si", "Si", "Si", "Ge", "Ge", "Ge", "Ge", "Ge", "Ge", "Si", "Si", "Ge", "Si", "Ge", "Si", "Si", "Si", "Si", "Ge", "Ge", "Ge", "Ge", "Si", "Hf", "Ge", "Ge", "Ge", "Ge", "Si", "Si", "Si", "Si", "Si", "Hf", "Hf", "Hf", "Hf", "Hf", "Hf", "Hf", "Hf", "Hf", "Au", "Au", "Au", "Au", "Au", "Au", "Au", "Au", "Au", "Hf", "Hf", "Hf", "Hf", "Hf", "Hf", "Hf", "Hf", "Hf", "Hf", "Hf", "Hf", "Hf", "Hf", "Hf", "Hf", "Hf", "Hf", "Au", "Au", "Au", "Au", "Au", "Au", "Au", "Au", "Au", "Hf", "Hf", "Hf", "Hf", "Hf", "Hf", "Hf", "Hf", "Hf", "Hf", "Hf", "Hf", "Hf", "Hf", "Hf", "Hf", "Hf", "Hf"], "cartesian_positions_angstrom": [[-2.985, 6.214, -15.99], [-1.237, 8.722, -15.928], [1.392, 6.828, -15.909], [-2.108, 1.92, -15.913], [3.948, 5.004, -15.907], [-7.39, 5.632, -15.905], [2.172, 2.557, -15.907], [-4.75, 3.725, -15.877], [-0.328, 4.365, -15.879], [-5.189, 5.913, -14.025], [-3.422, 8.347, -14.004], [-0.827, 6.555, -13.997], [-2.544, 4.1, -13.95], [6.107, 5.34, -13.918], [3.56, 7.13, -13.878], [0.884, 8.99, -13.816], [1.822, 4.649, -13.806], [0.042, 2.287, -13.792], [1.358, 6.783, -12.314], [-7.382, 5.656, -12.242], [-2.18, 2.016, -12.167], [2.381, 2.406, -12.168], [-1.464, 8.582, -12.157], [-4.531, 3.845, -12.092], [4.076, 4.763, -12.068], [-0.52, 4.557, -12.042], [-3.123, 6.281, -11.768], [0.897, 8.936, -10.662], [-4.593, 4.944, -9.93], [-1.541, 7.375, -9.892], [5.818, 7.008, -9.822], [1.959, 6.555, -9.817], [2.127, 1.589, -9.828], [0.078, 0.32, -9.814], [-0.129, 5.398, -9.808], [4.042, 5.438, -9.789], [1.913, 8.227, -7.907], [-2.005, 2.75, -7.831], [0.049, 9.794, -7.857], [2.025, 2.838, -7.816], [-1.884, 8.398, -7.802], [-0.05, 4.093, -7.816], [3.983, 4.167, -7.783], [-3.978, 4.063, -7.802], [-3.922, 5.541, -5.902], [0.046, 0.038, -5.872], [-0.024, 5.513, -5.883], [3.916, 5.573, -5.86], [1.911, 6.905, -5.884], [-1.949, 6.926, -5.898], [5.887, 6.921, -5.873], [-5.847, 6.958, -5.885], [-1.96, 8.317, -3.921], [1.96, 2.772, -3.921], [1.96, 8.317, -3.921], [-1.96, 2.772, -3.921], [-3.921, 4.158, -3.921], [0.0, 9.703, -3.921], [0.0, 4.158, -3.921], [3.921, 4.158, -3.921], [0.0, 0.0, -1.96], [3.921, 5.545, -1.96], [-3.921, 5.545, -1.96], [0.0, 5.545, -1.96], [-1.96, 6.931, -1.96], [-5.881, 6.931, -1.96], [1.96, 6.931, -1.96], [5.881, 6.931, -1.96], [1.96, 2.772, 0.0], [-1.96, 2.772, 0.0], [-1.96, 8.317, 0.0], [1.96, 8.317, 0.0], [0.0, 9.703, 0.0], [3.921, 4.158, 0.0], [-3.921, 4.158, 0.0], [0.0, 4.158, 0.0], [3.921, 5.545, 1.96], [0.0, 5.545, 1.96], [-7.841, 5.545, 1.96], [-3.921, 5.545, 1.96], [-5.881, 6.931, 1.96], [5.881, 6.931, 1.96], [-1.96, 6.931, 1.96], [1.96, 6.931, 1.96], [-1.96, 2.772, 3.921], [1.96, 8.317, 3.921], [1.96, 2.772, 3.921], [-1.96, 8.317, 3.921], [3.921, 4.158, 3.921], [0.0, 4.158, 3.921], [0.0, 9.703, 3.921], [-3.921, 4.158, 3.921], [-0.029, 5.554, 5.869], [-3.916, 5.567, 5.849], [3.93, 5.554, 5.878], [0.005, -0.031, 5.933], [5.892, 6.908, 5.864], [1.933, 6.913, 5.882], [-5.879, 6.916, 5.864], [-1.957, 6.976, 5.94], [-3.98, 4.085, 7.72], [-0.007, 4.085, 7.754], [2.02, 2.831, 7.752], [-1.982, 2.775, 7.786], [3.962, 4.192, 7.848], [1.886, 8.29, 7.877], [-0.014, 9.754, 7.996], [-1.968, 8.309, 7.992], [-4.083, 5.406, 9.685], [-0.091, 5.341, 9.752], [3.952, 5.613, 9.778], [1.842, 6.754, 9.773], [2.087, 1.656, 9.794], [-2.057, 6.685, 9.816], [-1.993, 1.527, 9.799], [0.08, 0.331, 9.885], [1.583, 9.332, 10.818], [-3.88, 4.146, 11.87], [-0.966, 8.806, 11.968], [-0.142, 4.519, 12.02], [4.052, 4.995, 12.046], [2.394, 2.727, 12.049], [-1.901, 2.269, 12.095], [-2.5, 6.544, 12.213], [-7.344, 5.695, 12.308], [1.374, 7.114, 12.333], [-4.954, 6.074, 13.708], [3.667, 7.48, 13.715], [-3.247, 8.534, 13.837], [0.282, 2.376, 13.825], [1.964, 4.913, 13.84], [6.152, 5.577, 13.856], [-2.236, 4.323, 13.94], [1.012, 9.248, 14.02], [-0.609, 6.741, 14.086], [-4.534, 3.986, 15.8], [2.414, 2.709, 15.829], [4.106, 5.23, 15.851], [-1.961, 2.135, 15.871], [-1.177, 8.984, 15.916], [-7.204, 5.862, 15.897], [-2.907, 6.472, 15.909], [1.652, 7.027, 15.917], [-0.099, 4.514, 15.92], [3.736, 7.378, 17.872], [-2.378, 4.294, 17.855], [-0.638, 6.753, 17.835], [6.31, 5.538, 17.883], [0.231, 2.431, 17.894], [1.994, 4.885, 17.891], [1.102, 9.218, 17.84], [-5.02, 6.131, 17.865], [-3.291, 8.615, 17.88], [4.15, 5.218, 20.017], [-1.948, 2.145, 20.013], [-0.209, 4.61, 19.994], [-1.077, 8.9, 19.98], [-7.181, 5.813, 20.007], [2.403, 2.737, 20.019], [1.532, 7.07, 19.986], [-4.565, 3.984, 19.988], [-2.816, 6.442, 19.986], [-3.248, 8.601, 21.981], [6.33, 5.52, 21.984], [0.226, 2.446, 21.985], [-0.64, 6.756, 21.989], [1.101, 9.213, 21.988], [-4.991, 6.133, 21.985], [1.968, 4.912, 21.981], [3.711, 7.374, 21.984], [-2.384, 4.294, 21.988], [4.15, 5.215, 23.982], [-1.949, 2.13, 23.985], [-0.207, 4.592, 23.977], [-1.076, 8.915, 23.973], [-7.171, 5.839, 23.97], [2.411, 2.756, 23.979], [1.537, 7.056, 23.977], [-4.562, 3.979, 23.972], [-2.819, 6.45, 23.968], [-3.246, 8.596, 26.11], [6.349, 5.516, 26.105], [0.239, 2.442, 26.128], [-0.647, 6.754, 26.099], [1.103, 9.223, 26.094], [-4.988, 6.138, 26.098], [1.96, 4.902, 26.112], [3.703, 7.373, 26.114], [-2.395, 4.293, 26.097]]}, "structure_relaxed_in_r2scan": {"lattice_angstrom": [[7.841, 5.545, 0.0], [-7.841, 5.545, 0.0], [-0.688, 4.54, 43.985]], "species": ["Au", "Au", "Au", "Au", "Au", "Au", "Au", "Au", "Au", "Hf", "Hf", "Hf", "Hf", "Hf", "Hf", "Hf", "Hf", "Hf", "Si", "Ge", "Si", "Si", "Si", "Ge", "Ge", "Ge", "Hf", "Hf", "Si", "Ge", "Ge", "Ge", "Ge", "Si", "Si", "Si", "Si", "Si", "Ge", "Si", "Si", "Ge", "Ge", "Ge", "Si", "Si", "Si", "Si", "Ge", "Ge", "Ge", "Ge", "Si", "Si", "Si", "Si", "Ge", "Ge", "Ge", "Ge", "Si", "Si", "Si", "Si", "Ge", "Ge", "Ge", "Ge", "Si", "Si", "Si", "Si", "Ge", "Ge", "Ge", "Ge", "Si", "Si", "Si", "Si", "Ge", "Ge", "Ge", "Ge", "Si", "Si", "Si", "Si", "Ge", "Ge", "Ge", "Ge", "Si", "Si", "Si", "Si", "Ge", "Ge", "Ge", "Ge", "Ge", "Ge", "Si", "Si", "Ge", "Si", "Ge", "Si", "Si", "Si", "Si", "Ge", "Ge", "Ge", "Ge", "Si", "Hf", "Ge", "Ge", "Ge", "Ge", "Si", "Si", "Si", "Si", "Si", "Hf", "Hf", "Hf", "Hf", "Hf", "Hf", "Hf", "Hf", "Hf", "Au", "Au", "Au", "Au", "Au", "Au", "Au", "Au", "Au", "Hf", "Hf", "Hf", "Hf", "Hf", "Hf", "Hf", "Hf", "Hf", "Hf", "Hf", "Hf", "Hf", "Hf", "Hf", "Hf", "Hf", "Hf", "Au", "Au", "Au", "Au", "Au", "Au", "Au", "Au", "Au", "Hf", "Hf", "Hf", "Hf", "Hf", "Hf", "Hf", "Hf", "Hf", "Hf", "Hf", "Hf", "Hf", "Hf", "Hf", "Hf", "Hf", "Hf"], "cartesian_positions_angstrom": [[-2.996, 6.201, -16.004], [-1.247, 8.712, -15.902], [1.394, 6.819, -15.89], [-2.136, 1.908, -15.929], [3.936, 5.01, -15.868], [-7.424, 5.626, -15.876], [2.156, 2.547, -15.89], [-4.749, 3.702, -15.844], [-0.328, 4.351, -15.845], [-5.213, 5.863, -14.013], [-3.45, 8.322, -13.997], [-0.843, 6.562, -13.974], [-2.524, 4.1, -13.934], [6.076, 5.328, -13.926], [3.56, 7.132, -13.877], [0.859, 8.965, -13.778], [1.812, 4.641, -13.807], [0.038, 2.269, -13.816], [1.375, 6.758, -12.271], [-7.447, 5.598, -12.228], [-2.171, 2.001, -12.16], [2.306, 2.361, -12.202], [-1.518, 8.529, -12.11], [-4.547, 3.861, -12.095], [4.05, 4.682, -12.03], [-0.516, 4.584, -12.018], [-3.28, 6.307, -11.694], [0.82, 8.846, -10.613], [-4.788, 4.876, -9.898], [-1.648, 7.326, -9.854], [5.879, 6.993, -9.816], [2.016, 6.56, -9.776], [2.187, 1.642, -9.861], [0.168, 0.324, -9.788], [-0.101, 5.452, -9.776], [4.088, 5.434, -9.75], [1.954, 8.246, -7.862], [-1.985, 2.766, -7.838], [0.054, 9.786, -7.844], [2.036, 2.839, -7.816], [-1.89, 8.403, -7.775], [-0.032, 4.108, -7.815], [3.983, 4.17, -7.753], [-3.949, 4.093, -7.811], [-3.923, 5.549, -5.896], [0.042, 0.049, -5.864], [-0.016, 5.507, -5.875], [3.926, 5.58, -5.849], [1.913, 6.896, -5.873], [-1.94, 6.92, -5.883], [5.887, 6.937, -5.88], [-5.851, 6.962, -5.885], [-1.96, 8.317, -3.921], [1.96, 2.772, -3.921], [1.96, 8.317, -3.921], [-1.96, 2.772, -3.921], [-3.921, 4.158, -3.921], [0.0, 9.703, -3.921], [0.0, 4.158, -3.921], [3.921, 4.158, -3.921], [0.0, 0.0, -1.96], [3.921, 5.545, -1.96], [-3.921, 5.545, -1.96], [0.0, 5.545, -1.96], [-1.96, 6.931, -1.96], [-5.881, 6.931, -1.96], [1.96, 6.931, -1.96], [5.881, 6.931, -1.96], [1.96, 2.772, 0.0], [-1.96, 2.772, 0.0], [-1.96, 8.317, 0.0], [1.96, 8.317, 0.0], [0.0, 9.703, 0.0], [3.921, 4.158, 0.0], [-3.921, 4.158, 0.0], [0.0, 4.158, 0.0], [3.921, 5.545, 1.96], [0.0, 5.545, 1.96], [-7.841, 5.545, 1.96], [-3.921, 5.545, 1.96], [-5.881, 6.931, 1.96], [5.881, 6.931, 1.96], [-1.96, 6.931, 1.96], [1.96, 6.931, 1.96], [-1.96, 2.772, 3.921], [1.96, 8.317, 3.921], [1.96, 2.772, 3.921], [-1.96, 8.317, 3.921], [3.921, 4.158, 3.921], [0.0, 4.158, 3.921], [0.0, 9.703, 3.921], [-3.921, 4.158, 3.921], [-0.025, 5.546, 5.869], [-3.914, 5.566, 5.838], [3.935, 5.555, 5.874], [0.007, -0.016, 5.922], [5.89, 6.917, 5.865], [1.932, 6.901, 5.868], [-5.875, 6.921, 5.865], [-1.953, 6.974, 5.937], [-3.977, 4.083, 7.699], [0.005, 4.099, 7.767], [2.023, 2.827, 7.76], [-1.97, 2.789, 7.782], [3.961, 4.198, 7.84], [1.901, 8.281, 7.841], [0.001, 9.758, 7.99], [-1.968, 8.317, 7.982], [-4.029, 5.42, 9.623], [-0.073, 5.387, 9.741], [3.947, 5.631, 9.758], [1.856, 6.804, 9.798], [2.103, 1.639, 9.802], [-2.041, 6.731, 9.824], [-1.977, 1.537, 9.795], [0.082, 0.316, 9.874], [1.663, 9.376, 10.846], [-3.778, 4.111, 11.763], [-0.99, 8.857, 11.97], [-0.091, 4.606, 12.044], [4.115, 4.964, 12.024], [2.397, 2.668, 12.048], [-1.877, 2.229, 12.109], [-2.533, 6.528, 12.22], [-7.35, 5.706, 12.328], [1.394, 7.124, 12.345], [-4.947, 5.999, 13.706], [3.678, 7.508, 13.714], [-3.276, 8.523, 13.877], [0.273, 2.401, 13.837], [1.996, 4.921, 13.864], [6.152, 5.605, 13.899], [-2.229, 4.315, 13.926], [0.974, 9.222, 14.022], [-0.634, 6.746, 14.104], [-4.549, 3.984, 15.733], [2.409, 2.691, 15.81], [4.1, 5.234, 15.852], [-1.977, 2.151, 15.891], [-1.24, 9.014, 15.883], [-7.204, 5.858, 15.89], [-2.933, 6.452, 15.943], [1.685, 7.021, 15.918], [-0.083, 4.509, 15.906], [3.725, 7.386, 17.882], [-2.396, 4.287, 17.854], [-0.642, 6.754, 17.801], [6.31, 5.539, 17.888], [0.227, 2.429, 17.888], [1.985, 4.88, 17.878], [1.097, 9.223, 17.819], [-5.033, 6.124, 17.874], [-3.295, 8.614, 17.871], [4.141, 5.218, 20.03], [-1.955, 2.149, 20.036], [-0.22, 4.62, 19.998], [-1.081, 8.892, 19.985], [-7.189, 5.807, 20.025], [2.399, 2.736, 20.032], [1.517, 7.074, 19.983], [-4.574, 3.984, 20.014], [-2.816, 6.441, 19.989], [-3.257, 8.604, 21.974], [6.31, 5.519, 21.986], [0.219, 2.446, 21.976], [-0.646, 6.754, 22.007], [1.088, 9.208, 21.999], [-4.997, 6.135, 21.989], [1.964, 4.912, 21.976], [3.709, 7.366, 21.981], [-2.39, 4.296, 21.99], [4.141, 5.215, 24.006], [-1.954, 2.124, 23.977], [-0.211, 4.588, 23.962], [-1.093, 8.92, 23.959], [-7.187, 5.842, 23.956], [2.4, 2.763, 23.972], [1.538, 7.05, 23.964], [-4.566, 3.975, 23.946], [-2.829, 6.452, 23.945], [-3.259, 8.585, 26.126], [6.354, 5.514, 26.126], [0.233, 2.445, 26.144], [-0.654, 6.76, 26.095], [1.1, 9.218, 26.098], [-5.004, 6.13, 26.081], [1.939, 4.906, 26.136], [3.698, 7.392, 26.128], [-2.396, 4.297, 26.086]]}}, {"contact_face": "(001)", "contact_strains_percent": [-0.8, -6.5], "area_angstrom2": 87.0, "formula": "Au27Ge53Hf57Si52", "electron_barrier_eV": 0.47, "hole_barrier_eV": 0.57, "interface_energy_J_per_m2": 0.45, "depth_of_the_deepest_atom_whose_bonding_differs_from_the_bulks_angstrom": 3.9, "k_mesh": [4, 2, 1], "largest_force_eV_per_angstrom": 0.103, "relaxation_settled": true, "thickest_mixed_layer_angstrom": 3.9, "contact_atoms": 84, "contact_atoms_over_3.6_angstrom_from_the_semiconductors": 55, "structure_from_the_learned_potential": {"lattice_angstrom": [[3.921, 5.545, 0.0], [-11.762, 5.545, 0.0], [-2.282, -2.507, 44.216]], "species": ["Au", "Au", "Au", "Au", "Au", "Au", "Au", "Au", "Au", "Hf", "Hf", "Ge", "Hf", "Hf", "Hf", "Hf", "Hf", "Si", "Ge", "Si", "Ge", "Si", "Si", "Ge", "Hf", "Hf", "Hf", "Hf", "Si", "Si", "Ge", "Ge", "Si", "Ge", "Si", "Ge", "Si", "Ge", "Si", "Ge", "Ge", "Si", "Ge", "Si", "Si", "Si", "Si", "Si", "Ge", "Ge", "Ge", "Ge", "Si", "Si", "Si", "Si", "Ge", "Ge", "Ge", "Ge", "Si", "Si", "Si", "Si", "Ge", "Ge", "Ge", "Ge", "Si", "Si", "Si", "Si", "Ge", "Ge", "Ge", "Ge", "Si", "Si", "Si", "Si", "Ge", "Ge", "Ge", "Ge", "Si", "Si", "Si", "Si", "Ge", "Ge", "Ge", "Ge", "Si", "Si", "Si", "Si", "Ge", "Ge", "Ge", "Ge", "Ge", "Ge", "Si", "Ge", "Si", "Ge", "Si", "Si", "Si", "Si", "Ge", "Ge", "Ge", "Si", "Ge", "Si", "Ge", "Hf", "Si", "Hf", "Ge", "Si", "Si", "Si", "Ge", "Ge", "Ge", "Hf", "Hf", "Hf", "Hf", "Hf", "Hf", "Hf", "Hf", "Au", "Au", "Au", "Au", "Au", "Au", "Au", "Au", "Au", "Hf", "Hf", "Hf", "Hf", "Hf", "Hf", "Hf", "Hf", "Hf", "Hf", "Hf", "Hf", "Hf", "Hf", "Hf", "Hf", "Hf", "Hf", "Au", "Au", "Au", "Au", "Au", "Au", "Au", "Au", "Au", "Hf", "Hf", "Hf", "Hf", "Hf", "Hf", "Hf", "Hf", "Hf", "Hf", "Hf", "Hf", "Hf", "Hf", "Hf", "Hf", "Hf", "Hf"], "cartesian_positions_angstrom": [[-6.75, 9.888, -16.129], [-7.488, 3.683, -16.022], [-4.167, 5.965, -15.958], [-7.178, 6.581, -15.975], [-1.051, 5.404, -15.961], [-4.518, 2.952, -15.926], [-1.385, 2.377, -15.916], [1.997, 4.802, -15.918], [-10.199, 7.289, -15.86], [-8.27, 8.542, -14.159], [0.702, 6.663, -14.097], [-5.519, 7.845, -14.17], [-2.577, 7.394, -14.061], [-2.738, 4.223, -13.964], [-9.031, 5.143, -13.956], [-0.195, 0.529, -13.833], [0.334, 3.568, -13.754], [-6.536, 4.374, -13.254], [-4.436, 5.868, -12.617], [-9.889, 7.256, -12.399], [-1.019, 5.708, -12.378], [-1.729, 2.304, -12.264], [-6.853, 9.608, -12.065], [2.264, 4.465, -11.992], [-7.194, 6.665, -12.009], [-4.564, 3.035, -11.839], [-4.274, 8.548, -11.56], [-1.903, 4.124, -10.307], [-7.71, 10.827, -10.077], [-0.082, 5.929, -10.026], [-9.702, 6.798, -9.943], [-1.774, 1.313, -9.883], [-4.085, 5.471, -9.95], [-2.19, 7.224, -9.859], [-7.826, 5.244, -9.809], [-5.886, 6.977, -9.655], [-9.808, 8.302, -8.024], [0.031, 4.234, -7.987], [-1.894, 2.747, -7.867], [-7.838, 9.668, -7.939], [-3.896, 4.138, -7.856], [-5.888, 2.772, -7.767], [-7.83, 4.155, -7.691], [-5.882, 8.315, -7.726], [-7.874, 5.604, -5.825], [-3.89, 5.529, -5.886], [0.01, -0.027, -5.945], [0.0, 5.513, -5.931], [-5.868, 6.898, -5.824], [-1.938, 6.91, -5.851], [-9.834, 6.988, -5.951], [-1.949, 1.356, -5.883], [-5.881, 8.317, -3.921], [-5.881, 2.772, -3.921], [1.96, 2.772, -3.921], [-1.96, 2.772, -3.921], [-7.841, 4.158, -3.921], [-3.921, 4.158, -3.921], [-7.841, 9.703, -3.921], [0.0, 4.158, -3.921], [-7.841, 5.545, -1.96], [-3.921, 5.545, -1.96], [0.0, 0.0, -1.96], [0.0, 5.545, -1.96], [-5.881, 6.931, -1.96], [-1.96, 6.931, -1.96], [-9.802, 6.931, -1.96], [-1.96, 1.386, -1.96], [-5.881, 8.317, 0.0], [-5.881, 2.772, 0.0], [1.96, 2.772, 0.0], [-1.96, 2.772, 0.0], [-7.841, 4.158, 0.0], [-3.921, 4.158, 0.0], [-7.841, 9.703, 0.0], [0.0, 4.158, 0.0], [-7.841, 5.545, 1.96], [-3.921, 5.545, 1.96], [0.0, 0.0, 1.96], [0.0, 5.545, 1.96], [-5.881, 6.931, 1.96], [-1.96, 6.931, 1.96], [-9.802, 6.931, 1.96], [-1.96, 1.386, 1.96], [-5.881, 8.317, 3.921], [-5.881, 2.772, 3.921], [1.96, 2.772, 3.921], [-1.96, 2.772, 3.921], [-7.841, 4.158, 3.921], [-3.921, 4.158, 3.921], [-7.841, 9.703, 3.921], [0.0, 4.158, 3.921], [-7.875, 5.57, 5.818], [-3.931, 5.57, 5.86], [0.011, -0.005, 5.925], [0.018, 5.528, 5.911], [-5.914, 6.939, 5.911], [-1.936, 6.91, 5.874], [-9.817, 6.975, 5.932], [-1.945, 1.379, 5.877], [-7.857, 4.035, 7.62], [-3.902, 4.148, 7.773], [-1.943, 2.809, 7.799], [-7.853, 9.726, 7.947], [-1.938, 8.291, 7.832], [-0.013, 4.219, 7.947], [-9.822, 8.35, 7.95], [-5.923, 8.29, 7.926], [-7.844, 5.376, 9.498], [-3.834, 5.53, 9.712], [-2.013, 1.454, 9.74], [-5.853, 6.768, 9.794], [-9.75, 6.899, 9.88], [-0.057, 5.64, 9.953], [-2.015, 7.104, 9.927], [-7.93, 11.046, 10.011], [-4.026, 4.227, 11.732], [-0.066, 2.117, 11.866], [-6.285, 3.248, 11.866], [-7.704, 5.567, 11.978], [-5.92, 9.564, 12.011], [-2.681, 2.305, 11.97], [-5.579, 7.15, 12.219], [-9.225, 7.676, 12.23], [0.158, 5.046, 12.283], [-8.317, 10.405, 12.375], [-3.279, 6.212, 13.295], [-0.919, 7.311, 13.713], [-1.819, 4.063, 13.877], [-4.123, 8.637, 13.972], [-7.314, 8.204, 14.011], [-5.511, 4.991, 14.055], [-10.214, 5.903, 14.082], [-1.839, 0.977, 14.074], [1.434, 3.544, 14.11], [-0.013, 5.453, 15.855], [-8.395, 10.296, 15.924], [-3.405, 2.93, 15.933], [-2.969, 6.002, 15.969], [-0.298, 2.343, 16.033], [-5.932, 6.784, 16.134], [-6.348, 3.409, 16.186], [-8.976, 7.314, 16.197], [-5.499, 9.73, 16.193], [-4.605, 4.779, 18.011], [-1.165, 7.198, 18.012], [-1.603, 4.168, 17.951], [-7.652, 5.419, 18.013], [-4.194, 7.835, 18.083], [-10.774, 6.059, 18.032], [-7.245, 8.536, 18.1], [-2.062, 1.084, 17.945], [1.464, 3.616, 17.981], [-5.943, 6.629, 20.167], [-6.356, 3.544, 20.143], [-2.877, 5.989, 20.174], [-9.016, 7.281, 20.136], [-5.494, 9.748, 20.157], [-0.304, 2.348, 20.106], [3.178, 4.827, 20.152], [-3.321, 2.915, 20.111], [0.151, 5.396, 20.125], [-7.261, 8.501, 22.121], [-7.685, 5.421, 22.129], [-4.19, 7.867, 22.127], [1.444, 3.561, 22.143], [-10.748, 6.053, 22.132], [-1.583, 4.157, 22.143], [-2.033, 1.111, 22.147], [-4.622, 4.764, 22.134], [-1.136, 7.25, 22.144], [-5.946, 6.63, 24.113], [-6.371, 3.56, 24.124], [-2.896, 6.006, 24.133], [-8.994, 7.26, 24.139], [-5.496, 9.734, 24.1], [-0.286, 2.336, 24.158], [3.194, 4.8, 24.12], [-3.327, 2.944, 24.167], [0.147, 5.417, 24.147], [-7.219, 8.522, 26.22], [-7.678, 5.411, 26.294], [-4.199, 7.853, 26.201], [1.458, 3.575, 26.263], [-10.748, 5.993, 26.252], [-1.585, 4.195, 26.3], [-2.011, 1.094, 26.282], [-4.65, 4.766, 26.29], [-1.178, 7.252, 26.282]]}, "structure_relaxed_in_r2scan": {"lattice_angstrom": [[3.921, 5.545, 0.0], [-11.762, 5.545, 0.0], [-2.188, -2.566, 44.181]], "species": ["Au", "Au", "Au", "Au", "Au", "Au", "Au", "Au", "Au", "Hf", "Hf", "Ge", "Hf", "Hf", "Hf", "Hf", "Hf", "Si", "Ge", "Si", "Ge", "Si", "Si", "Ge", "Hf", "Hf", "Hf", "Hf", "Si", "Si", "Ge", "Ge", "Si", "Ge", "Si", "Ge", "Si", "Ge", "Si", "Ge", "Ge", "Si", "Ge", "Si", "Si", "Si", "Si", "Si", "Ge", "Ge", "Ge", "Ge", "Si", "Si", "Si", "Si", "Ge", "Ge", "Ge", "Ge", "Si", "Si", "Si", "Si", "Ge", "Ge", "Ge", "Ge", "Si", "Si", "Si", "Si", "Ge", "Ge", "Ge", "Ge", "Si", "Si", "Si", "Si", "Ge", "Ge", "Ge", "Ge", "Si", "Si", "Si", "Si", "Ge", "Ge", "Ge", "Ge", "Si", "Si", "Si", "Si", "Ge", "Ge", "Ge", "Ge", "Ge", "Ge", "Si", "Ge", "Si", "Ge", "Si", "Si", "Si", "Si", "Ge", "Ge", "Ge", "Si", "Ge", "Si", "Ge", "Hf", "Si", "Hf", "Ge", "Si", "Si", "Si", "Ge", "Ge", "Ge", "Hf", "Hf", "Hf", "Hf", "Hf", "Hf", "Hf", "Hf", "Au", "Au", "Au", "Au", "Au", "Au", "Au", "Au", "Au", "Hf", "Hf", "Hf", "Hf", "Hf", "Hf", "Hf", "Hf", "Hf", "Hf", "Hf", "Hf", "Hf", "Hf", "Hf", "Hf", "Hf", "Hf", "Au", "Au", "Au", "Au", "Au", "Au", "Au", "Au", "Au", "Hf", "Hf", "Hf", "Hf", "Hf", "Hf", "Hf", "Hf", "Hf", "Hf", "Hf", "Hf", "Hf", "Hf", "Hf", "Hf", "Hf", "Hf"], "cartesian_positions_angstrom": [[-6.908, 9.948, -16.097], [-7.536, 3.794, -15.9], [-4.207, 6.016, -15.933], [-7.343, 6.714, -15.938], [-1.137, 5.46, -15.915], [-4.565, 2.991, -15.801], [-1.501, 2.42, -15.924], [1.884, 4.837, -15.875], [-10.301, 7.338, -15.807], [-8.42, 8.64, -14.062], [0.624, 6.686, -14.025], [-5.646, 7.932, -14.17], [-2.685, 7.441, -14.012], [-2.777, 4.283, -13.853], [-9.192, 5.257, -13.931], [-0.316, 0.595, -13.812], [0.163, 3.555, -13.803], [-6.678, 4.43, -13.263], [-4.636, 5.896, -12.658], [-10.051, 7.318, -12.308], [-1.125, 5.831, -12.265], [-1.821, 2.358, -12.166], [-7.023, 9.769, -11.955], [1.981, 4.67, -12.114], [-7.331, 6.719, -11.969], [-4.577, 3.101, -11.832], [-4.525, 8.595, -11.593], [-1.88, 4.212, -10.255], [-7.593, 10.965, -9.921], [0.522, 5.265, -10.191], [-9.638, 6.904, -9.89], [-1.705, 1.373, -9.805], [-4.114, 5.51, -9.985], [-2.356, 7.286, -10.108], [-7.852, 5.244, -9.802], [-5.953, 6.917, -9.632], [-9.707, 8.283, -7.924], [0.13, 4.168, -7.928], [-1.851, 2.749, -7.817], [-7.777, 9.706, -7.869], [-3.863, 4.134, -7.891], [-5.846, 2.697, -7.904], [-7.779, 4.11, -7.721], [-5.851, 8.299, -7.721], [-7.827, 5.559, -5.837], [-3.871, 5.514, -5.9], [0.046, -0.012, -5.902], [0.028, 5.526, -5.924], [-5.844, 6.888, -5.822], [-1.919, 6.921, -5.898], [-9.772, 6.951, -5.907], [-1.92, 1.357, -5.856], [-5.881, 8.317, -3.921], [-5.881, 2.772, -3.921], [1.96, 2.772, -3.921], [-1.96, 2.772, -3.921], [-7.841, 4.158, -3.921], [-3.921, 4.158, -3.921], [-7.841, 9.703, -3.921], [0.0, 4.158, -3.921], [-7.841, 5.545, -1.96], [-3.921, 5.545, -1.96], [0.0, 0.0, -1.96], [0.0, 5.545, -1.96], [-5.881, 6.931, -1.96], [-1.96, 6.931, -1.96], [-9.802, 6.931, -1.96], [-1.96, 1.386, -1.96], [-5.881, 8.317, 0.0], [-5.881, 2.772, 0.0], [1.96, 2.772, 0.0], [-1.96, 2.772, 0.0], [-7.841, 4.158, 0.0], [-3.921, 4.158, 0.0], [-7.841, 9.703, 0.0], [0.0, 4.158, 0.0], [-7.841, 5.545, 1.96], [-3.921, 5.545, 1.96], [0.0, 0.0, 1.96], [0.0, 5.545, 1.96], [-5.881, 6.931, 1.96], [-1.96, 6.931, 1.96], [-9.802, 6.931, 1.96], [-1.96, 1.386, 1.96], [-5.881, 8.317, 3.921], [-5.881, 2.772, 3.921], [1.96, 2.772, 3.921], [-1.96, 2.772, 3.921], [-7.841, 4.158, 3.921], [-3.921, 4.158, 3.921], [-7.841, 9.703, 3.921], [0.0, 4.158, 3.921], [-7.867, 5.566, 5.818], [-3.922, 5.564, 5.861], [0.015, -0.011, 5.919], [0.027, 5.527, 5.901], [-5.905, 6.933, 5.898], [-1.929, 6.91, 5.866], [-9.813, 6.971, 5.927], [-1.935, 1.378, 5.874], [-7.845, 4.02, 7.601], [-3.883, 4.151, 7.775], [-1.931, 2.804, 7.789], [-7.84, 9.713, 7.935], [-1.917, 8.288, 7.819], [-0.003, 4.211, 7.927], [-9.807, 8.337, 7.941], [-5.908, 8.269, 7.908], [-7.797, 5.303, 9.504], [-3.824, 5.502, 9.729], [-1.973, 1.448, 9.732], [-5.842, 6.759, 9.792], [-9.728, 6.892, 9.897], [-0.032, 5.644, 9.913], [-2.009, 7.121, 9.925], [-7.871, 11.012, 10.002], [-3.992, 4.174, 11.753], [-0.086, 2.148, 11.83], [-6.354, 3.3, 11.796], [-7.741, 5.629, 11.956], [-5.959, 9.614, 11.966], [-2.68, 2.253, 11.979], [-5.605, 7.184, 12.192], [-9.26, 7.721, 12.219], [0.117, 5.041, 12.264], [-8.385, 10.424, 12.382], [-3.275, 6.26, 13.221], [-0.916, 7.366, 13.7], [-1.848, 4.067, 13.899], [-4.152, 8.682, 13.922], [-7.321, 8.23, 14.011], [-5.552, 5.03, 13.98], [-10.212, 5.896, 14.09], [-1.815, 1.008, 14.124], [1.424, 3.55, 14.138], [-0.051, 5.492, 15.777], [-8.389, 10.289, 15.916], [-3.441, 2.94, 15.957], [-2.979, 5.994, 15.955], [-0.277, 2.348, 16.128], [-5.943, 6.757, 16.138], [-6.362, 3.445, 16.128], [-8.966, 7.308, 16.196], [-5.506, 9.68, 16.193], [-4.626, 4.789, 18.004], [-1.17, 7.22, 18.002], [-1.6, 4.197, 17.939], [-7.666, 5.406, 17.968], [-4.19, 7.846, 18.075], [-10.777, 6.023, 18.026], [-7.237, 8.507, 18.133], [-2.081, 1.08, 17.938], [1.483, 3.617, 17.985], [-5.954, 6.622, 20.179], [-6.356, 3.55, 20.159], [-2.892, 5.997, 20.181], [-9.032, 7.265, 20.15], [-5.48, 9.746, 20.175], [-0.307, 2.348, 20.098], [3.177, 4.825, 20.182], [-3.321, 2.925, 20.122], [0.141, 5.401, 20.135], [-7.254, 8.498, 22.098], [-7.681, 5.413, 22.166], [-4.197, 7.86, 22.129], [1.445, 3.544, 22.155], [-10.741, 6.044, 22.146], [-1.59, 4.162, 22.157], [-2.045, 1.112, 22.17], [-4.636, 4.769, 22.139], [-1.155, 7.266, 22.146], [-5.947, 6.632, 24.148], [-6.373, 3.563, 24.161], [-2.911, 6.024, 24.156], [-8.984, 7.244, 24.136], [-5.487, 9.716, 24.128], [-0.289, 2.336, 24.128], [3.197, 4.778, 24.108], [-3.349, 2.95, 24.166], [0.133, 5.423, 24.133], [-7.238, 8.507, 26.252], [-7.668, 5.415, 26.381], [-4.205, 7.865, 26.264], [1.44, 3.573, 26.26], [-10.767, 6.001, 26.232], [-1.595, 4.177, 26.282], [-2.011, 1.094, 26.272], [-4.631, 4.792, 26.331], [-1.174, 7.239, 26.325]]}}], "notes_on_the_results": {"notes": ["the chemical potentials given are in the middle of the range that the two crystals allow; the search could add or remove atoms at those, as if from a reservoir, and the interface energy includes what that gained; had the two crystals been their only source, with pure elements left over, the same cells would give about 0.5 J/m², or less if those elements reacted in turn", "in all of its cells the two crystals have mixed, so the interface isn't abrupt: the barrier there is that of the mixed layer found, and not of the contact's own crystal and face, and the interface energy includes the heat of that reaction, as far as this thin cell and short search let it go"]}, "run_times": ["structure search with the learned potential PET-MAD, 3 runs (118 to 189 atoms): 641 to 861 s each on 16 vCPUs (AMD EPYC).", "r²SCAN relaxation in our DFT code, 3 runs (118 to 189 atoms): 223 to 574 s each on 16 vCPUs (AMD EPYC, Intel Xeon).", "r²SCAN single point in our DFT code (118 atoms): 950 s on 16 vCPUs (AMD EPYC).", "r²SCAN single point in our DFT code, 2 runs (189 atoms): 161 to 332 s each on 60 vCPUs (AMD EPYC)."]}